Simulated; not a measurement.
{"formula": "Mg2InGa4", "space_group": "P1", "property": "Bader charges", "method": {"name": "r²SCAN, with Bader's analysis of the density", "program": "our DFT code", "known_error": "In our tests on over 100 crystals, our DFT code's and VASP's mean charges of an element differed by 0.01 e in the median, and by about 0.3 e at most, in perchlorates, where our DFT code's match a calculation with all the electrons."}, "notes": ["Sites are numbered by element in the order of the structure's list, and are given only where an element's atoms differ by 0.05 e or more.", "A Bader charge is not an oxidation state: in a salt it's usually smaller, and in an alloy it also counts how the atoms share the space.", "Our own script averages the atoms' charges, and gives any maximum of the density on a bond between two like atoms of a non-metal or metalloid to those atoms.", "Electrons between the atoms, as in an electride, count as an atom's unless the density has a maximum there."], "caution": "The crystal's structure or ground state is in some doubt; see the notes after the results.", "values": {"mean_charges_e": {"Mg": 1.5, "In": -0.34, "Ga": -0.66}, "charges_of_unlike_sites_e": {"In1": -0.18, "In2": -0.51, "Ga1": -0.66, "Ga2": -0.35, "Ga3": -0.8, "Ga4": -1.06, "Ga5": -0.97, "Ga6": -0.88, "Ga7": -0.24, "Ga8": -0.34}, "mean_basin_volumes_Å3": {"Mg": 7.7, "In": 28.4, "Ga": 24.3}}, "structure": {"cell": {"a": 5.561, "b": 6.234, "c": 8.445, "alpha": 93.3, "beta": 102.06, "gamma": 98.16}, "sites": [["Mg", "1a", 0, 0, 0], ["Mg", "1a", 0.171, 0.4967, 0.918], ["Mg", "1a", 0.3468, 0.4785, 0.5611], ["Mg", "1a", 0.5083, 0.8274, 0.2511], ["In", "1a", 0.5841, 0.0159, 0.6116], ["In", "1a", 0.8976, 0.6589, 0.6147], ["Ga", "1a", -0.026, 0.6459, 0.223], ["Ga", "1a", 0.0688, 0.0358, 0.3786], ["Ga", "1a", 0.1347, 0.1111, 0.701], ["Ga", "1a", 0.25, 0.3462, 0.2265], ["Ga", "1a", 0.4509, 0.9192, 0.9106], ["Ga", "1a", 0.6826, 0.5985, 0.8969], ["Ga", "1a", 0.6106, 0.2865, 0.0702], ["Ga", "1a", 0.7225, 0.3096, 0.3838]], "relaxed_in": "r²SCAN", "starting_structure": "a calculated one from the Alexandria database"}, "ground_state": {"method": "r²SCAN", "program": "our DFT code", "energy_above_hull_meV_per_atom": 94, "magnetic_order": "none"}, "notes_on_the_results": {"notes": ["The remaining notes are on the crystal's structure and ground state.", "The crystal's relaxation moved far from the starting structure."]}, "run_times": {"this_property": ["Our DFT code, r²SCAN single point with Bader charges (14 atoms, 324 k-points): 46 s on 16 vCPUs (AMD EPYC)."]}}